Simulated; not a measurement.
{"formula": "Mg13Ga3", "space_group": "Amm2", "property": "plasma frequency and Fermi velocity", "method": {"name": "r²SCAN", "program": "The DFT code and BoltzTraP2 26.3.1", "known_error": "In our tests on 28 metals, its plasma frequencies missed the measured ones by 13% in the median and were mostly too high, most of all in the magnets Fe and FeSn, at 1.7 and 2.6 times the measured."}, "notes": ["BoltzTraP2 interpolated the bands from 1900 irreducible k-points. The sums over the Fermi surface are at 300 K, without spin–orbit coupling. The plasma frequency is Drude's, unscreened. All electrons are taken to have one mean free path λ, which isn't calculated. Correlations that make electrons heavier are left out."], "values": {"plasma_frequency_eV": 4.39, "rms_fermi_velocity_1e5_m_per_s": 6.56, "resistivity_times_mean_free_path_1e-16_ohm_m2": 18.1, "lowest_plasma_frequency_eV": 4.19, "highest_plasma_frequency_eV": 4.51, "resistivity_times_mean_free_path_along_best_axis_1e-16_ohm_m2": 17.3, "resistivity_times_mean_free_path_along_worst_axis_1e-16_ohm_m2": 19.9}, "structure": {"cell": {"a": 6.37, "b": 9.749, "c": 10.97}, "sites": [["Mg", "2a", 0, 0, 0], ["Mg", "2a", 0, 0, 0.4931], ["Mg", "2b", 0.5, 0, 0.0145], ["Mg", "4c", 0.2577, 0, 0.7638], ["Mg", "4d", 0, 0.2434, 0.3298], ["Mg", "4e", 0.5, 0.1937, 0.338], ["Mg", "8f", 0.2512, 0.2447, 0.5855], ["Ga", "2b", 0.5, 0, 0.5422], ["Ga", "4c", 0.2119, 0, 0.2298]], "relaxed_in": "r²SCAN", "starting_structure": "a calculated one from the Alexandria database"}, "ground_state": {"method": "r²SCAN", "program": "dft", "energy_above_hull_meV_per_atom": 60, "magnetic_order": "none"}, "notes_on_the_results": {"notes": ["The plasma frequency is 4.51 eV along b, 4.46 along c and 4.19 along a, with a root mean square of 4.39. On their own k-mesh, these sums have 0.36 states per eV and atom at the Fermi level.", "The resistivity times λ is 17.3 × 10⁻¹⁶ Ω m² along b, 17.3 along c and 19.9 along a, with a harmonic mean of 18.1."]}, "run_times": {"this_property": ["r²SCAN single point with band energies, 9 runs (16 atoms, 128 k-points): from 12 s (bands at 48 k-points) to 2.8 min (bands at 1,900 k-points) on 16 vCPUs (AMD EPYC), summing to 7.0 min.", "BoltzTraP2, band interpolation and Boltzmann transport, 5 runs (16 atoms): from 3 s (7 bands, 48 irreducible k-points) to 21 s (9 bands, 1,900 irreducible k-points) on 4 vCPUs (Intel Xeon), summing to 47 s.", "Together these used 1.9 vCPU-hours."]}}